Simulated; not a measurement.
{"property": "migration barrier of a dopant or an impurity", "host": "Ir", "host_structure": "fcc", "guest": "Si", "defect": "Si on a site of Ir, paired with a vacancy of Ir", "definition": "The highest point of the lowest path that was found on which the guest can travel without end in at least one direction, counted from the defect's lowest form (a form is a relaxed local minimum). As for diffusion in equilibrium, the path needn't pass through that form, though a guest that starts there has to get out of it first. Only paths on which the vacancy stays within 3.9 Å of the guest's site count, so the path has any way that the vacancy needs round the guest as well as their exchange. It leaves out the energy to form the vacancy.", "method": "Plane-wave PAW DFT in our DFT code, on the host's r²SCAN lattice, with the supercell fixed and all atoms free. Forms were relaxed from many starts and joined by climbing-image elastic bands, in r²SCAN at 420 eV, in 108 sites with 2×2×2 k-points. In all it took 7 relaxations and 8 bands in r²SCAN. r²SCAN's barrier is from single points on the deciding structures, at 520 eV with 4×4×4 k-points. It has no spin polarisation. There is no zero-point, thermal, spin–orbit or added dispersion term.", "known_errors": "r²SCAN missed 10 measured activation energies of solutes in Cu and Al by 0.23 eV on average (at worst 0.56 too low). No other host was checked. The search can miss a lower form or path. A second one, with other random starts and twice the effort, moved 3 of 97 barriers by over 0.1 eV. VASP, on the same structures, came within 0.02 eV of 18 r²SCAN barriers of closed-shell defects in hosts with a gap, on average, and 0.11 at worst.", "migration_barrier_eV": {"r2SCAN": 1.7}, "r2SCAN_barrier_is_for_travel": "in all three dimensions", "highest_hop_in_which_the_guest_moves": {"top_over_the_lowest_form_eV": {"r2SCAN": 0.08}, "top_over_its_own_lower_end_in_r2SCAN_as_relaxed_eV": 0.17}, "diffusion_by_thermal_vacancies": {"about": "The activation energy is the formation energy, less the binding (positive if they attract), plus the migration barrier, all in r²SCAN.", "r2SCAN_vacancy_formation_eV": 1.58, "r2SCAN_binding_of_the_lowest_pair_eV": 0.16, "r2SCAN_activation_energy_eV": 3.12}, "directions": {"about": "These are r²SCAN's as relaxed, and those by extent count from form A. Directions and planes are in the conventional cell, and stand for their equivalents, which together may span more dimensions than one path does. All but the lowest had a lighter search, and so are upper bounds.", "r2SCAN_barriers_by_extent_of_travel_eV": {"in all three dimensions": 1.83}}, "path": {"about": "Structures and energies here are r²SCAN's as relaxed, before the final single points, and energies count from form A. A letter stands for all of a form's copies by symmetry, and a hop may be taken either way. Up to five of the lowest forms are listed, with those on the path. Other atoms than those named may lie well off their sites.", "forms": {"A": {"r2SCAN_energy_eV": 0.0, "is": "Si on a site of Ir, with a site of Ir empty 2.7 Å from its own. Nearest to the guest are 11 Ir at 2.59 to 2.87 Å."}, "B": {"r2SCAN_energy_eV": 0.32, "is": "Si on a site of Ir, with a site of Ir empty 3.8 Å from its own. Nearest to the guest are 12 Ir at 2.68 to 2.74 Å."}}, "hops": [{"hop": 1, "between": ["A", "A"], "largest_moves": "Ir by 2.6 Å", "r2SCAN_energies_along_it_eV": [0.0, 0.36, 1.3, 1.83, 1.45, 0.82, 0.24, 0.0], "is_the_highest": true}, {"hop": 2, "between": ["A", "A"], "largest_moves": "Si by 2.4 Å", "r2SCAN_energies_along_it_eV": [0.0, 0.07, 0.15, 0.17, 0.16, 0.07, 0.0]}], "a_sequence_of_hops_that_repeats": [1, 2], "at_the_highest_saddle": "Nearest to the guest are 8 Ir at 2.27 to 2.71 Å."}, "r2SCAN_as_relaxed_by_sites_in_the_supercell_eV": {"108": 1.83}, "structures": {"about": "The cells are the host's r²SCAN ones. The atoms are those within 4.5 Å of the guest, in Å from it, as r²SCAN relaxed them. The saddle needn't lie beside the lowest form.", "space_group": "Fm-3m (225)", "conventional_cell_ang": [[3.844, 0.0, 0.0], [0.0, 3.844, 0.0], [0.0, 0.0, 3.844]], "supercell_ang": [[0.0, 0.0, 11.533], [11.533, 0.0, 0.0], [0.0, 11.533, 0.0]], "lowest_form": ["Si 0.00 0.00 0.00", "Ir 1.78 -0.10 -1.88", "Ir -0.10 1.78 -1.88", "Ir -0.10 1.78 1.88", "Ir 1.78 -0.10 1.88", "Ir -2.02 1.79 0.00", "Ir 1.79 -2.02 0.00", "Ir -2.04 -0.13 -1.91", "Ir -0.13 -2.04 -1.91", "Ir -0.13 -2.04 1.91", "Ir -2.04 -0.13 1.91", "Ir -2.03 -2.03 0.00", "Ir -0.10 3.69 0.00", "Ir 3.69 -0.10 0.00", "Ir -0.13 -0.13 -3.83", "Ir -0.13 -0.13 3.83", "Ir -3.97 -0.13 0.00", "Ir -0.13 -3.97 0.00"], "highest_saddle": ["Si 0.00 0.00 0.00", "Ir 0.78 1.99 -0.78", "Ir -1.86 -1.56 -0.09", "Ir 0.09 -1.56 1.86", "Ir 0.09 -1.54 -2.02", "Ir 2.02 -1.54 -0.09", "Ir -1.82 0.39 1.82", "Ir -1.78 0.43 -2.00", "Ir 2.00 0.43 1.78", "Ir 2.06 0.31 -2.06", "Ir -1.81 2.34 -0.09", "Ir 0.09 2.34 1.81", "Ir 0.09 -3.48 -0.09", "Ir -3.75 0.39 -0.09", "Ir 0.09 0.39 3.75", "Ir 0.09 0.39 -3.92", "Ir 3.92 0.39 -0.09", "Ir 0.06 4.31 -0.06", "Ir -1.84 -3.47 1.84", "Ir -1.84 -3.47 -2.01", "Ir 2.01 -3.47 1.84", "Ir -3.76 -1.54 1.84", "Ir -1.84 -1.54 3.76", "Ir 2.01 -3.47 -2.01"]}, "warnings_in_any_run_including_those_set_aside": {"cutoff_below_recommended": "The cutoff of 420 eV is below the recommended 500 eV."}, "run_times": ["a stretch of the search, which is many r²SCAN relaxations and elastic bands, in our DFT code, 2 runs (107 atoms): 1,459 to 6,878 s each on 16 vCPUs (AMD EPYC).", "r²SCAN single point, at the higher cutoff and on the finer mesh, in our DFT code, 3 runs (107 atoms): 337 to 460 s each on 16 vCPUs (AMD EPYC).", "r²SCAN relaxation and single point of a cell without the pair, in our DFT code, 3 runs (107 to 108 atoms): 458 to 623 s each on 16 vCPUs (AMD EPYC)."]}